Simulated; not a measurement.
{"formula": "Mn3Pt12Ag", "space_group": "P4/mmm", "property": "magnetic ground state among collinear orders", "method": {"name": "r²SCAN", "program": "dft", "known_error": "On metals of V to Ni other than oxides and halides in our tests, it told rightly whether a magnet has a net moment or is an antiferromagnet in 82 of 96, made strong magnets' net moments 14% too large on average, and gave moments to 13 of 22 that have no magnetic order. Its competing phases and elements may have used any of our builds. Put on one zero, their energies agreed within 0.13 meV per atom in nine of ten, but about one magnetic run in fifty ended in another state."}, "notes": ["The moments are spins alone, and a site's is that within a sphere whose radius is about 0.4 of its atom's shortest bond.", "A label such as Mn1 counts that element's sites, in the structure's order.", "The values with spin–orbit coupling rest on a further run, with no atom moved and the spins started along c. All the others leave it out.", "Plain r²SCAN's moments in the antiferromagnetic metals that we tested were about right where the measured ones are large, but 1 to 2 μB too high where those are about 2 μB or less. Plain r²SCAN also gives moments, small or large, to many metals that have no magnetic order."], "caution": "Some of these results are doubtful; see the notes after them.", "values": {"magnetic_order": "antiferromagnetic", "kind_of_order_is_decided_in_this_method": true, "net_moment_μB_per_formula_unit": 0.0, "site_moments_μB": {"Mn1": [4.09, -4.09], "Mn2": [4.06, -4.06], "Pt1": [0.2, -0.2], "Pt3": [0.23, -0.23], "Pt4": [0.22, -0.22], "Pt5": [0.14, -0.14]}, "with_spin_orbit": {"sizes_of_spin_moments_μB": {"Mn": 4.05, "Pt": {"from": 0.0, "to": 0.19}}}, "without_it_on_the_same_k_points": {"sizes_of_spin_moments_μB": {"Mn": 4.07, "Pt": {"from": 0.0, "to": 0.21}}}, "list_of_orders": [{"order": "the ground state's order (spins opposed in none of the Mn1–Mn2 pairs at 3.91 Å, none of the Mn1–Mn1 pairs at 3.92 Å and all of the Mn2–Mn2 pairs at 7.94 Å)", "energy_meV_per_magnetic_atom": -8.5}, {"order": "spins opposed in half of the Mn1–Mn2 pairs at 3.91 Å, none of the Mn1–Mn1 pairs at 3.92 Å and all of the Mn2–Mn2 pairs at 7.94 Å", "energy_meV_per_magnetic_atom": -4.0}, {"order": "parallel spins", "energy_meV_per_magnetic_atom": 0}, {"order": "spins opposed in all of the Mn1–Mn2 pairs at 3.91 Å, none of the Mn1–Mn1 pairs at 3.92 Å and none of the Mn2–Mn2 pairs at 7.94 Å", "energy_meV_per_magnetic_atom": 11.7}]}, "structure": {"cell": {"a": 3.923, "c": 15.724}, "sites": [["Mn", "1a", 0, 0, 0], ["Mn", "2g", 0, 0, 0.2482], ["Pt", "1c", 0.5, 0.5, 0], ["Pt", "1d", 0.5, 0.5, 0.5], ["Pt", "2h", 0.5, 0.5, 0.2474], ["Pt", "4i", 0, 0.5, 0.1239], ["Pt", "4i", 0, 0.5, 0.3704], ["Ag", "1b", 0, 0, 0.5]], "relaxed_in": "r²SCAN", "starting_structure": "a calculated one from the Alexandria database"}, "ground_state": {"method": "r²SCAN", "program": "dft", "energy_above_hull_meV_per_atom": 16}, "notes_on_the_results": {"notes": ["By their coarse meshes of k-points, the list's energies can be several meV off.", "Spins are parallel out to 7.85 Å, and opposed in all of the Mn2–Mn2 pairs at 7.92 Å and in none at 8.74 Å. The spins form (001) layers 3.9 to 7.9 Å apart, three up and three down.", "This is the lowest state found from 13 collinear starts. The list's distances and energies, per Mn, are from rougher runs with fewer k-points, on the structure relaxed from parallel spins. With the two compared states relaxed and with the full k-points, this state lies 8.7 meV per Mn below parallel spins. The list leaves out further states, from +21 up."]}}